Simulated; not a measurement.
{"formula": "IrGa", "space_group": "P2_13", "property": "plasma frequency and Fermi velocity", "method": {"name": "r²SCAN", "program": "The DFT code and BoltzTraP2 26.3.1", "known_error": "In our tests on 28 metals, its plasma frequencies missed the measured ones by 13% in the median and were mostly too high, most of all in the magnets Fe and FeSn, at 1.7 and 2.6 times the measured."}, "notes": ["BoltzTraP2 interpolated the bands from 1848 irreducible k-points. The sums over the Fermi surface are at 300 K, without spin–orbit coupling. The plasma frequency is Drude's, unscreened. All electrons are taken to have one mean free path λ, which isn't calculated. Correlations that make electrons heavier are left out."], "caution": "The crystal's structure or ground state is in some doubt; see the notes after the results.", "structure": {"cell": {"a": 4.86}, "sites": [["Ir", "4a", 0.361, 0.361, 0.361], ["Ga", "4a", 0.6579, 0.6579, 0.6579]], "relaxed_in": "r²SCAN", "starting_structure": "a calculated one from the Alexandria database"}, "values": {"plasma_frequency_eV": 1.95, "rms_fermi_velocity_1e5_m_per_s": 2.73, "resistivity_times_mean_free_path_1e-16_ohm_m2": 38.4}, "ground_state": {"method": "r²SCAN", "program": "dft", "energy_above_hull_meV_per_atom": 20, "magnetic_order": "none"}, "notes_on_the_results": {"notes": ["On their own k-mesh, these sums have 0.28 states per eV and atom at the Fermi level.", "The remaining notes are on the crystal's structure and ground state.", "The crystal lies 20 meV per atom above another structure of this formula, one built by analogy with a form of ZrIr, in space group C2/m.", "Another structure of this formula, a measured one (COD 1523837) in space group Pm-3m, lies 9 meV per atom below the crystal.", "Spin–orbit coupling takes the ground state's density of states at the Fermi level from 0.32 to 0.44 per eV per atom."]}, "run_times": {"this_property": ["r²SCAN single point with band energies, 2 runs (8 atoms, 432 k-points): 13 s (bands at 48 k-points) and 17 s (bands at 121 k-points) on 4 vCPUs (Intel Xeon).", "r²SCAN single point with band energies, 7 runs (8 atoms, 432 k-points): from 12 s (bands at 320 k-points) to 43 s (bands at 1,848 k-points) on 16 vCPUs, summing to 2.6 min.", "BoltzTraP2, band interpolation and Boltzmann transport, 5 runs (8 atoms, 5 bands): from 2 s (48 irreducible k-points) to 33 s (1,848 irreducible k-points) on 4 vCPUs (AMD EPYC), summing to 48 s.", "Together these used 48 vCPU-minutes."]}}